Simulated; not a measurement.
{"formula": "Ca2B6O11", "space_group": "P2_1/c", "property": "surface energy and band edges", "of": {"face": "(0 1 0)", "termination": "O, with Ca at 0.45 Å, O at 0.92 Å and BO at 1.20 Å beneath it as cut"}, "method": {"name": "r²SCAN on a slab, with HSE06 for the band edges that are marked so", "program": "dft", "known_error": "In our tests on ten faces, ionisation energies were on average 0.4 eV off in HSE06 and 0.8 in r²SCAN, and up to 1.1 and 1.7 too low (MgO), and seven faces' affinities 0.3 and 0.4 eV off on average, and up to 0.9 and 1.2; the surface energy is untested."}, "notes": ["The cut parts groups that share a corner in the crystal, and leaves the bridging O on only one of them. Such a face may bond again in a way that wasn't found, and lie much lower.", "The band edges are the crystal's own, and leave out the face's states in the gap.", "The cut isn't flat, but goes round some atoms.", "The cut breaks 11.6 Ca–O (2.36 to 2.72 Å) and 5.8 B–O (1.45 to 1.49 Å) bonds per nm², for the two new faces together.", "The slab is bare and stoichiometric. A learned potential (PET-OMat) chose its cut and starting positions, from which r²SCAN relaxed it, with its middle held. A reconstruction may have been missed.", "The remaining notes are on the crystal's structure and ground state.", "The gap in r²SCAN is typically 20 to 30% too narrow, by our tests."], "caution": "Some of these results are doubtful; see the notes after them.", "values": {"surface_energy_J_per_m2": 0.93, "ionisation_energy_eV": 6.82, "electron_affinity_eV": 0.51, "ionisation_energy_hse06_eV": 7.66, "electron_affinity_hse06_eV": 0.14, "gap_at_face_eV": 5.46, "filled_surface_states_above_valence_top_eV": 0.36, "empty_surface_states_below_conduction_bottom_eV": 0.48, "tensile_surface_stress_averaged_over_directions_N_per_m": 0.3, "outer_atoms_move_out_from_slab_middle_A": {"O": 0.1}}, "structure": {"cell": {"a": 8.568, "b": 10.724, "c": 8.631, "beta": 111.31}, "sites": [["Ca", "4e", 0.0251, 0.0085, 0.2814], ["Ca", "4e", 0.4157, 0.1615, 0.6406], ["B", "4e", 0.0092, 0.2495, 0.9881], ["B", "4e", 0.196, 0.237, 0.3073], ["B", "4e", 0.24, 0.6157, 0.6212], ["B", "4e", 0.2852, 0.6554, 0.1006], ["B", "4e", 0.287, 0.0635, 0.9599], ["B", "4e", 0.4163, 0.08, 0.267], ["O", "4e", 0.0709, 0.1988, 0.1543], ["O", "4e", 0.0803, 0.6527, 0.6261], ["O", "4e", 0.1142, 0.6351, 0.0287], ["O", "4e", 0.1437, 0.195, 0.4448], ["O", "4e", 0.2199, 0.5506, 0.463], ["O", "4e", 0.2239, 0.1241, 0.8075], ["O", "4e", 0.326, 0.5352, 0.7647], ["O", "4e", 0.3458, 0.7264, 0.6376], ["O", "4e", 0.362, 0.1803, 0.3462], ["O", "4e", 0.3983, 0.5582, 0.1378], ["O", "4e", 0.3997, 0.1189, 0.0959]], "relaxed_in": "r²SCAN", "starting_structure": "a calculated one from the Materials Project", "slab": {"atoms": 152, "thickness_A": 21.4, "surface_cell": {"a": 8.57, "b": 8.63, "gamma": 111.3}}}, "ground_state": {"method": "r²SCAN", "program": "dft", "energy_above_hull_meV_per_atom": 0, "magnetic_order": "none"}, "notes_on_the_results": {"notes": ["The lowest of the face's empty states lies only 0.99 eV under the vacuum level, and so may reach well outside the face.", "The gap is wider than any in our tests, so the band edges may be off by more than in those."]}, "run_times": {"this_property": ["The learned potential PET-OMat, first guess at the structure, which DFT may not use (76 atoms): 16 s on 4 vCPUs (Intel Xeon).", "The learned potential PET-OMat, screening and relaxations of candidate slabs, 5 runs: from 12 s (at most 128 atoms) to 21 min (at most 200 atoms, 6 faces) on 16 vCPUs, summing to 36 min.", "r²SCAN relaxation in a fixed cell, 6 runs (4 k-points, cell with vacuum): from 51 s (76 atoms, 7 steps) to 4.5 min (228 atoms, 9 steps) on 16 vCPUs, summing to 12 min.", "r²SCAN single point, 9 runs: from 12 s (76 atoms, 9 k-points, cell with vacuum) to 3.0 min (228 atoms, 6 k-points, cell with vacuum) on 16 vCPUs, summing to 11 min.", "r²SCAN single point, 2 runs (76 atoms): 53 s (3×3×3 k-mesh) and 54 s (24 k-points) on 4 vCPUs (Intel Xeon 6975P-C).", "r²SCAN single point with band energies, 5 runs: from 17 s (76 atoms, 12 k-points, bands at 1 k-point) to 9.0 min (228 atoms, 6 k-points, bands at 14 k-points, cell with vacuum) on 16 vCPUs, summing to 19 min.", "HSE06 single point (76 atoms, 8 k-points): 42 s on 32 vCPUs (Intel Xeon).", "HSE06 single point, 2 runs (4 k-points, cell with vacuum): 97 s (76 atoms) and 6.2 min (152 atoms) on 16 vCPUs (Intel Xeon).", "Together these used 23 vCPU-hours.", "These runs were for 3 cuts of its faces together."]}}